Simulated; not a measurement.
{"formula": "BaSi2O5", "space_group": "Pnma", "property": "phonon spectrum", "method": {"name": "harmonic phonons by finite displacements in r²SCAN", "program": "The DFT code for the forces and phonopy 4.13 for the interpolation, with our own scripts for the force constants and sums", "known_error": "In our tests of r²SCAN on insulators without moments, the highest optical frequency at Γ, without any longitudinal shift, was typically 1.3% from the measured one (91 crystals) and the entropy at 298 K 1.2% (62), with nine in ten within about 6 and 4%, but one soft polar mode was 30% too low."}, "notes": ["The force constants are from frozen waves at 12 distinct wavevectors, on a superlattice that is at least 15 Å across.", "The LO–TO splitting is from Born charges and ε∞ found by perturbation theory with r²SCAN.", "The sums over the modes are given whether or not the crystal survives to each temperature, and leave out anharmonicity and thermal expansion.", "An instability between the calculated wavevectors could be missed, as could a weak one to a uniform strain.", "The Debye temperature is that of a Debye spectrum with the same mean frequency, and can lie far from the usual one, which rests on the sound waves.", "The dispersion's lines are in the reciprocal axes of the conventional cell, and run from Γ up to the wave that doubles the primitive cell. A point with * is interpolated, which is least sure for the lowest branches, and can make a real mode imaginary. At ζ = 0 the longitudinal modes have their shift for that direction. Only the lowest and the highest modes are listed, and … stands for the rest.", "Wavevectors q are in the reciprocal axes of the conventional cell.", "The remaining notes are on the crystal's structure and ground state.", "The gap in r²SCAN is typically 20 to 30% too narrow, by our tests."], "values": {"has_imaginary_modes": false, "highest_frequency_cm-1": 1175, "optical_frequencies_at_gamma_cm-1": [53, 56, 59, 70, 70, 70, 72, 90, 92, 97, 101, 110, 111, 119, 121, 126, 129, 129, 133, 140, 148, 171, 174, 184, 188, 195, 196, 198, 222, 240, 243, 251, 264, 288, 290, 309, 314, 316, 330, 330, 332, 338, 356, 374, 382, 384, 390, 429, 430, 448, 449, 457, 459, 461, 462, 472, 473, 488, 488, 514, 528, 532, 534, 595, 596, 683, 691, 755, 758, 759, 764, 797, 802, 974, 978, 984, 985, 991, 991, 1001, 1002, 1029, 1035, 1038, 1042, 1078, 1079, 1080, 1083, 1089, 1089, 1102, 1175], "frequencies_at_zone_boundary_cm-1": {"q = (1/2, 0, 0)": [33, 33, 37, 37, 62, 62, 63, 63, 72, 72, 93, 93, 97, 97, 100, 100, 114, 114, 131, 131, 139, 139, 146, 146, 185, 185, 186, 186, 201, 201, 208, 208, 242, 242, 259, 259, 290, 290, 311, 311, 323, 323, 331, 331, 344, 344, 383, 383, 388, 388, 430, 430, 449, 449, 459, 459, 461, 461, 473, 473, 488, 488, 529, 529, 533, 533, 595, 595, 693, 693, 758, 758, 760, 760, 804, 804, 976, 976, 985, 985, 991, 991, 1001, 1001, 1035, 1035, 1041, 1041, 1078, 1078, 1082, 1082, 1097, 1097, 1175, 1175], "q = (0, 1/2, 0)": [46, 46, 52, 52, 68, 68, 70, 70, 84, 84, 92, 92, 93, 93, 99, 99, 116, 116, 131, 131, 143, 143, 145, 145, 169, 169, 174, 174, 193, 193, 208, 208, 254, 254, 271, 271, 288, 288, 292, 292, 303, 303, 308, 308, 386, 386, 389, 389, 420, 420, 426, 426, 433, 433, 440, 440, 482, 482, 483, 483, 502, 502, 505, 505, 565, 565, 569, 569, 719, 719, 725, 725, 782, 782, 783, 783, 987, 987, 988, 988, 1009, 1009, 1009, 1009, 1024, 1024, 1047, 1047, 1078, 1078, 1081, 1081, 1113, 1113, 1135, 1135], "q = (1/2, 1/2, 0)": [52, 52, 52, 52, 73, 73, 73, 73, 82, 82, 82, 82, 97, 97, 97, 97, 121, 121, 121, 121, 145, 145, 145, 145, 172, 172, 172, 172, 199, 199, 199, 199, 264, 264, 264, 264, 289, 289, 289, 289, 306, 306, 306, 306, 387, 387, 387, 387, 424, 424, 424, 424, 436, 436, 436, 436, 483, 483, 483, 483, 504, 504, 504, 504, 567, 567, 567, 567, 722, 722, 722, 722, 783, 783, 783, 783, 988, 988, 988, 988, 1009, 1009, 1009, 1009, 1032, 1032, 1032, 1032, 1080, 1080, 1080, 1080, 1126, 1126, 1126, 1126], "q = (0, 1/2, 1/2)": [56, 56, 71, 71, 74, 74, 86, 86, 98, 98, 99, 99, 100, 100, 108, 108, 126, 126, 139, 139, 158, 158, 159, 159, 180, 180, 188, 188, 246, 246, 251, 251, 282, 282, 285, 285, 288, 288, 292, 292, 301, 301, 314, 314, 345, 345, 352, 352, 394, 394, 400, 400, 420, 420, 430, 430, 451, 451, 451, 451, 509, 509, 510, 510, 622, 622, 627, 627, 707, 707, 708, 708, 763, 763, 769, 769, 989, 989, 990, 990, 1033, 1033, 1040, 1040, 1046, 1046, 1054, 1054, 1065, 1065, 1067, 1067, 1091, 1091, 1092, 1092], "q = (1/2, 1/2, 1/2)": [62, 62, 62, 62, 84, 84, 84, 84, 95, 95, 95, 95, 106, 106, 106, 106, 133, 133, 133, 133, 157, 157, 157, 157, 184, 184, 184, 184, 249, 249, 249, 249, 283, 283, 283, 283, 292, 292, 292, 292, 306, 306, 306, 306, 348, 348, 348, 348, 398, 398, 398, 398, 424, 424, 424, 424, 451, 451, 451, 451, 509, 509, 509, 509, 624, 624, 624, 624, 707, 707, 707, 707, 766, 766, 766, 766, 989, 989, 989, 989, 1036, 1036, 1036, 1036, 1051, 1051, 1051, 1051, 1066, 1066, 1066, 1066, 1092, 1092, 1092, 1092], "q = (0, 0, 1/2)": [64, 64, 73, 73, 87, 87, 93, 93, 94, 94, 99, 99, 118, 118, 123, 123, 131, 131, 145, 145, 147, 147, 151, 151, 155, 155, 174, 174, 255, 255, 260, 260, 266, 266, 271, 271, 299, 299, 310, 310, 311, 311, 314, 314, 346, 346, 358, 358, 378, 378, 382, 382, 399, 399, 419, 419, 480, 480, 480, 480, 494, 494, 495, 495, 631, 631, 636, 636, 687, 687, 688, 688, 779, 779, 784, 784, 988, 988, 988, 988, 1028, 1028, 1031, 1031, 1049, 1049, 1064, 1064, 1071, 1071, 1077, 1077, 1081, 1081, 1083, 1083], "q = (1/2, 0, 1/2)": [69, 69, 75, 75, 85, 85, 92, 92, 94, 94, 97, 97, 116, 116, 126, 126, 134, 134, 144, 144, 145, 145, 150, 150, 156, 156, 171, 171, 262, 262, 263, 263, 266, 266, 266, 266, 300, 300, 309, 309, 311, 311, 313, 313, 347, 347, 358, 358, 378, 378, 382, 382, 400, 400, 418, 418, 480, 480, 480, 480, 493, 493, 496, 496, 632, 632, 634, 634, 687, 687, 688, 688, 780, 780, 783, 783, 988, 988, 988, 988, 1028, 1028, 1031, 1031, 1049, 1049, 1064, 1064, 1073, 1073, 1076, 1076, 1082, 1082, 1083, 1083]}, "dispersion_cm-1": {"(ζ, 0, 0)": {"ζ = 0": [0, 0, 0, 53, 56, 59, 70, 70, 70, 72, 90, 92, 97, 101, 110, 111, 119, "…", 1083, 1089, 1102, 1175, 1175], "ζ = 1/4*": [18, 19, 31, 49, 54, 56, 64, 68, 69, 85, 89, 91, 97, 101, 104, "…", 1083, 1092, 1101, 1175, 1175], "ζ = 1/2": [33, 33, 37, 37, 62, 62, 63, 63, 72, 72, 93, 93, 97, 97, 100, 100, 114, 114, 131, 131, 139, 139, 146, 146, 185, 185, 186, 186, 201, 201, "…", 1041, 1041, 1078, 1078, 1082, 1082, 1097, 1097, 1175, 1175]}, "(0, ζ, 0)": {"ζ = 0": [0, 0, 0, 53, 56, 59, 70, 70, 70, 72, 90, 92, 97, 101, 111, 119, 121, "…", 1083, 1089, 1102, 1129, 1175], "ζ = 1/4*": [31, 34, 48, 55, 58, 64, 66, 78, 79, 84, 85, 94, 96, 96, 103, 109, "…", 1082, 1097, 1112, 1125, 1160], "ζ = 1/2": [46, 46, 52, 52, 68, 68, 70, 70, 84, 84, 92, 92, 93, 93, 99, 99, 116, 116, 131, 131, 143, 143, 145, 145, 169, 169, 174, 174, 193, 193, "…", 1047, 1047, 1078, 1078, 1081, 1081, 1113, 1113, 1135, 1135]}, "(0, 0, ζ)": {"ζ = 0": [0, 0, 0, 53, 56, 59, 70, 70, 70, 72, 90, 97, 101, 110, 111, 116, 119, "…", 1089, 1089, 1102, 1111, 1175], "ζ = 1/4": [51, 52, 62, 68, 73, 81, 84, 85, 96, 96, 101, 106, 108, 109, 116, 118, "…", 1081, 1087, 1095, 1100, 1123], "ζ = 1/2": [64, 64, 73, 73, 87, 87, 93, 93, 94, 94, 99, 99, 118, 118, 123, 123, 131, 131, 145, 145, 147, 147, 151, 151, 155, 155, 174, 174, 255, 255, "…", 1064, 1064, 1071, 1071, 1077, 1077, 1081, 1081, 1083, 1083]}}, "density_of_states": {"bin_width_cm-1": 100, "percent_of_modes": [13, 17, 11, 12, 12, 5, 4, 7, 0, 4, 14, 2]}, "mean_frequency_cm-1": 474, "mean_frequency_by_element_cm-1": {"Ba": 94, "Si": 598, "O": 500}, "debye_temperature_of_the_mean_frequency_K": 909, "widest_gap_cm-1": 169, "branch_groups": [{"branches": 76, "range_cm-1": [0, 805], "kinetic_energy_percent": {"O": 60, "Si": 24, "Ba": 16}}, {"branches": 20, "range_cm-1": [974, 1175], "kinetic_energy_percent": {"O": 71, "Si": 29}}], "zero_point_energy_meV_per_atom": 88.2, "vibrational_free_energy_meV_per_atom": {"50 K": 88, "100 K": 86, "200 K": 76, "298 K": 60, "600 K": -20, "1000 K": -179}, "vibrational_entropy_J_per_K_mol_atoms": {"50 K": 1.8, "100 K": 5.6, "200 K": 12.7, "298 K": 18.6, "600 K": 32.1, "1000 K": 43.7}, "isochoric_heat_capacity_J_per_K_mol_atoms": {"50 K": 3.6, "100 K": 7.6, "200 K": 13.1, "298 K": 16.5, "600 K": 21.6, "1000 K": 23.6}, "isochoric_specific_heat_at_298_K_J_per_g_K": 0.483, "mean_on_site_force_constant_N_per_m": {"Ba": 88, "Si": 772, "O": 345}, "rms_displacement_along_one_axis_at_298_K_Å": {"Ba": 0.093, "Si": 0.078, "O": 0.106}, "rms_displacement_along_one_axis_at_0_K_Å": {"Ba": 0.038, "Si": 0.043, "O": 0.061}, "rms_displacement_by_axis_at_298_K_Å": {"Ba": {"a": 0.085, "b": 0.091, "c": 0.104}, "Si": {"a": 0.078, "b": 0.073, "c": 0.082}, "O": {"a": 0.102, "b": 0.104, "c": 0.112}}}, "measured": ["Measured: heat capacity 134.2 J/(mol K) (298 K).", "Measured: heat capacity 32.05 cal/(mol K) (298 K).", "Measured: standard entropy 36.6 cal/(mol K), or 19.1 J/(K·mol of atoms) (298 K).", "Measured: standard entropy 36.6 cal/(mol K) (298 K).", "Measured: standard entropy 19.1 J/(K·mol of atoms) (298 K)."], "structure": {"cell": {"a": 13.56, "b": 7.699, "c": 4.632}, "sites": [["Ba", "4c", 0.0437, 0.25, 0.2155], ["Si", "8d", 0.1834, 0.5481, 0.6378], ["O", "4c", 0.3383, 0.25, 0.0446], ["O", "8d", 0.0865, 0.0374, 0.7618], ["O", "8d", 0.219, 0.0541, 0.3458]], "relaxed_in": "r²SCAN", "starting_structure": "a measured one from the Crystallography Open Database"}, "ground_state": {"method": "r²SCAN", "program": "dft", "energy_above_hull_meV_per_atom": 0, "magnetic_order": "none"}, "notes_on_the_results": {"notes": ["The optical frequencies at Γ are without the shift of the longitudinal modes, which takes none above the highest.", "The zone's boundary is listed only where a wave doubles the cell. The softest mode there has 56% of its kinetic energy on Ba, 26% on O and 19% on Si, and moves the atoms mostly along c."]}, "run_times": {"this_property": ["r²SCAN single point (32 atoms, 32 k-points): 20 s on 4 vCPUs (AMD EPYC).", "r²SCAN single point, 163 runs: from 8 s (32 atoms, 32 k-points) to 66 s (128 atoms, 8 k-points) on 16 vCPUs (AMD EPYC), summing to 74 min.", "r²SCAN DFPT permittivity and Born charges with their ground state (32 atoms, 24 k-points, further k-points of its own for the field's response): 22 s on 16 vCPUs (AMD EPYC).", "phonopy, phonon spectrum and thermal properties from given force constants (32 atoms): 8 s on 4 vCPUs (AMD EPYC).", "phonopy, phonon density of states from given force constants (32 atoms): 4 s on 4 vCPUs (AMD EPYC).", "phonopy, phonon dispersion from given force constants (32 atoms): 2 s on 4 vCPUs (Intel Xeon).", "Together these used 20 vCPU-hours."]}}